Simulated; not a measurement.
{"material": "amorphous Hf₄₇Si₂₄La₁₇Y₁₂ oxynitride with 12% N", "family": "amorphous high-κ oxides", "design": {"base": "Hf", "second": "La", "second_percent": 17, "third": "Si", "third_percent": 24, "fourth": "Y", "fourth_percent": 12, "nitrogen": 12}, "nominal_atomic_percent": {"Hf": 17.09, "La": 6.18, "N": 7.64, "O": 56.0, "Si": 8.73, "Y": 4.36}, "method": "One cell of this glass, which learned potentials quenched from the melt and DFT then relaxed. One cell's values scatter about the glass's. Springs kept the hot anions from pairing. So fast a quench leaves more disorder than a real glass has, and the composition may really crystallise or unmix. VASP then calculated the cells in r²SCAN+rVV10 at one k-point, without spin. A cell counts as relaxed if no force is over 0.15 eV/Å. A learned potential proposes how the ions follow a strain or a field, and directions in which it slides are pinned. That can leave one cell's modulus a fifth too high. The moduli are Voigt's averages, an upper bound. Neighbours are counted within 1.32 times the cation's usual distance to its three nearest anions, and their means are over the cations. The mean bond length averages each kind of bond's median. The formation energy is from the elements' crystals and molecules, whose runs had their own cutoff and k-meshes, with no correction. The electrons' responses are plain r²SCAN's. The spectrum is of independent electrons on a finer mesh, with the empty bands raised by HSE06's shift. Tauc's line is fitted where α is 30,000 to 200,000 per cm, and no gap is given where it ends well below the cells' lowest transitions. The index is at 633 nm, from ε∞ in a finite field, with that spectrum's dispersion.", "check_against_measurements": {"summary": "Against measurements on dense films and bulk glasses of oxides and oxynitrides, this method's mean error, and its root-mean-square error in a change, were: density 1% low and 5% (45 cases); Young's modulus 18% low and 21% (29 cases); index 1% high and 3% (34 cases); dielectric constant κ 3% low and 37% (76 cases); Tauc gap 13% low and 23% (31 cases, and 1 with no value). Over amorphous materials of all sorts, they were 1% high and 2% for 50 bond lengths, and 1% high and 13% for 53 coordination numbers. No formation energy or thermal conductivity was compared.", "properties": {"density": {"bar": "met", "least_change_taken_as_resolved": "12%"}, "Young's modulus": {"bar": "missed, with an error in a change of 21% (23% among films), against a bar of 11% and 64% for predicting no change", "least_change_taken_as_resolved": "26%"}, "refractive index": {"bar": "missed, with an error in a change of 4.1% among films, against a bar of 3.5% and 19% for predicting no change", "least_change_taken_as_resolved": "7%"}, "dielectric constant κ": {"bar": "missed, with an error in a change of 37% (45% among films), against a bar of 15% and 90% for predicting no change", "least_change_taken_as_resolved": "57%"}, "Tauc gap": {"bar": "missed, with an error in a change of 23%, against a bar of 9% and 39% for predicting no change", "least_change_taken_as_resolved": "26%"}, "mean bond length": {"bar": "missed, with an error in a change of 2.7% among films, against a bar of 2% and 22% for predicting no change", "least_change_taken_as_resolved": "4%"}, "mean coordination number": {"bar": "missed, with an error in a change of 13% (15% among films), against a bar of 10% and 69% for predicting no change", "least_change_taken_as_resolved": "17%"}}}, "atoms_in_the_cell": {"Hf": 17, "La": 7, "N": 7, "O": 56, "Si": 8, "Y": 4}, "density_g_per_cm3": 6.602, "youngs_modulus_gpa": 104.246, "mean_coordination": 5.556, "mean_bond_length_angstrom": 2.132, "formation_energy_ev_per_atom": -3.331, "static_dielectric_constant": 14.133, "refractive_index": 1.975, "tauc_gap_ev": 4.507, "bulk_modulus_gpa": 98.469, "shear_modulus_gpa": 39.381, "electronic_dielectric_constant": 3.78, "hse06_gap_between_levels_at_gamma_ev": 4.694, "failures": [], "structure_from_the_learned_potential": {"cubic_cell_side_angstrom": 11.205, "positions_angstrom": {"Hf": [[0.61, 0.726, 9.99], [9.635, 9.726, 8.878], [8.889, 7.924, 2.953], [1.087, 7.876, 5.258], [7.348, 6.09, 7.362], [9.902, 5.554, 4.731], [1.289, 11.097, 6.687], [5.041, 4.133, 6.511], [4.966, 1.001, 7.305], [6.454, 9.699, 2.701], [7.498, 7.955, 10.596], [6.575, 9.615, 7.851], [4.194, 1.55, 10.946], [7.727, 3.007, 5.762], [2.331, 2.879, 8.109], [0.523, 9.45, 1.531], [10.485, 2.535, 6.823]], "La": [[6.009, 5.49, 3.113], [2.095, 4.207, 4.837], [3.264, 0.116, 3.5], [9.269, 0.49, 1.088], [10.65, 3.754, 1.341], [10.869, 5.627, 8.521], [3.205, 6.827, 8.09]], "N": [[9.644, 7.931, 9.914], [0.939, 10.032, 10.844], [0.488, 9.916, 8.223], [6.371, 2.91, 2.47], [9.585, 3.62, 5.354], [11.044, 0.685, 5.417], [10.57, 7.631, 4.212]], "O": [[4.433, 2.78, 8.352], [3.959, 6.714, 1.98], [2.887, 1.187, 6.767], [6.846, 7.733, 3.201], [5.448, 8.529, 9.365], [3.901, 8.869, 0.307], [6.64, 0.579, 8.253], [3.126, 4.507, 7.002], [7.748, 1.496, 4.352], [2.976, 9.226, 9.09], [1.25, 7.441, 9.498], [0.877, 3.738, 6.829], [7.707, 9.672, 9.607], [1.744, 4.786, 0.859], [2.476, 1.548, 9.822], [1.074, 6.791, 6.869], [2.192, 8.581, 2.26], [0.097, 7.439, 1.069], [8.569, 5.832, 3.382], [8.485, 2.792, 0.516], [6.574, 4.794, 0.654], [0.768, 10.973, 2.882], [3.835, 3.564, 11.062], [3.661, 5.849, 10.166], [6.816, 7.889, 6.916], [6.718, 9.047, 0.88], [2.267, 6.618, 4.379], [4.656, 11.014, 9.989], [8.203, 9.736, 3.812], [8.695, 7.123, 0.966], [1.963, 9.709, 5.43], [7.047, 3.749, 7.839], [3.671, 0.848, 1.421], [4.367, 4.476, 4.634], [10.282, 1.742, 2.888], [7.25, 6.27, 9.431], [5.005, 10.282, 6.827], [5.271, 5.713, 7.778], [6.19, 2.446, 10.768], [6.816, 4.916, 5.58], [10.34, 5.444, 10.882], [5.548, 0.32, 3.729], [9.769, 9.483, 1.736], [8.618, 9.881, 7.178], [9.693, 0.369, 9.758], [9.836, 3.373, 8.526], [5.65, 2.24, 5.932], [1.66, 1.986, 3.862], [9.28, 6.087, 6.726], [8.637, 1.56, 6.904], [0.668, 1.471, 8.055], [0.028, 1.793, 0.284], [4.493, 9.264, 2.869], [7.186, 0.382, 1.948], [1.719, 4.292, 9.473], [0.22, 4.926, 3.385]], "Si": [[0.28, 1.117, 3.765], [3.763, 8.291, 1.809], [10.08, 6.993, 0.054], [6.927, 3.216, 0.902], [2.684, 4.665, 10.763], [1.344, 9.049, 9.463], [4.298, 9.455, 10.064], [6.639, 1.401, 3.137]], "Y": [[5.598, 4.652, 9.837], [8.899, 11.051, 5.368], [8.059, 2.129, 9.069], [1.625, 6.378, 2.312]]}}, "structure_relaxed_by_dft": {"cubic_cell_side_angstrom": 11.197, "positions_angstrom": {"Hf": [[0.615, 0.707, 9.985], [9.623, 9.707, 8.853], [8.876, 7.931, 2.936], [1.095, 7.897, 5.248], [7.33, 6.085, 7.341], [9.893, 5.568, 4.732], [1.307, 11.097, 6.703], [5.027, 4.12, 6.492], [4.971, 1.002, 7.356], [6.438, 9.701, 2.697], [7.494, 7.938, 10.576], [6.582, 9.605, 7.831], [4.201, 1.55, 10.936], [7.715, 3.01, 5.757], [2.325, 2.869, 8.111], [0.524, 9.441, 1.531], [10.481, 2.525, 6.814]], "La": [[5.99, 5.498, 3.09], [2.075, 4.21, 4.845], [3.252, 0.11, 3.504], [9.239, 0.48, 1.065], [10.651, 3.724, 1.358], [10.853, 5.607, 8.511], [3.195, 6.802, 8.106]], "N": [[9.636, 7.915, 9.899], [0.967, 10.018, 10.851], [0.498, 9.922, 8.237], [6.362, 2.925, 2.478], [9.576, 3.628, 5.352], [11.054, 0.694, 5.429], [10.571, 7.633, 4.198]], "O": [[4.434, 2.783, 8.382], [3.963, 6.711, 1.969], [2.896, 1.195, 6.771], [6.837, 7.737, 3.195], [5.454, 8.526, 9.35], [3.908, 8.883, 0.298], [6.671, 0.574, 8.246], [3.122, 4.481, 6.999], [7.729, 1.497, 4.352], [2.976, 9.205, 9.071], [1.248, 7.426, 9.501], [0.867, 3.751, 6.837], [7.709, 9.653, 9.585], [1.745, 4.785, 0.872], [2.471, 1.547, 9.822], [1.074, 6.799, 6.853], [2.189, 8.575, 2.25], [0.087, 7.443, 1.075], [8.562, 5.833, 3.385], [8.481, 2.798, 0.534], [6.561, 4.798, 0.644], [0.767, 10.95, 2.897], [3.832, 3.551, 11.069], [3.674, 5.848, 10.177], [6.803, 7.884, 6.886], [6.718, 9.034, 0.878], [2.261, 6.615, 4.379], [4.647, 11.022, 9.926], [8.197, 9.741, 3.796], [8.683, 7.112, 0.96], [1.977, 9.728, 5.423], [7.046, 3.759, 7.834], [3.687, 0.821, 1.411], [4.351, 4.461, 4.617], [10.252, 1.711, 2.898], [7.243, 6.265, 9.403], [4.999, 10.285, 6.837], [5.258, 5.712, 7.75], [6.192, 2.44, 10.763], [6.8, 4.914, 5.57], [10.342, 5.429, 10.885], [5.533, 0.323, 3.733], [9.755, 9.483, 1.721], [8.615, 9.874, 7.143], [9.687, 0.358, 9.744], [9.836, 3.368, 8.529], [5.653, 2.223, 5.957], [1.65, 1.995, 3.852], [9.268, 6.093, 6.727], [8.637, 1.573, 6.891], [0.662, 1.469, 8.057], [0.027, 1.757, 0.302], [4.484, 9.256, 2.87], [7.158, 0.393, 1.934], [1.734, 4.297, 9.469], [0.21, 4.915, 3.381]], "Si": [[0.276, 1.103, 3.77], [3.761, 8.292, 1.797], [10.071, 6.981, 0.053], [6.918, 3.22, 0.909], [2.691, 4.664, 10.768], [1.343, 9.038, 9.47], [4.299, 9.453, 10.039], [6.618, 1.41, 3.134]], "Y": [[5.604, 4.634, 9.81], [8.898, 11.05, 5.344], [8.073, 2.123, 9.07], [1.609, 6.378, 2.316]]}}, "run_times": ["melt and quench on the learned potential PET-MAD-S 1.6 (with VASP's single points, to correct its pressure), 6 runs (99 atoms): 7,010 to 11,855 s each on 4 vCPUs (AMD EPYC).", "r²SCAN+rVV10 relaxation in VASP, 6 runs (99 atoms): 766 to 2,687 s each on 16 vCPUs (AMD EPYC).", "r²SCAN response to a field in VASP, 4 runs (99 atoms): 1,599 to 3,975 s each on 16 vCPUs (AMD EPYC, Intel Xeon).", "r²SCAN response to a field in VASP (again, by damped steps, as the Born charges had missed their sum rule) (99 atoms): 2,317 s on 16 vCPUs (Intel Xeon).", "r²SCAN+rVV10 force constants in VASP, 4 runs (99 atoms): 771 to 2,150 s each on 16 vCPUs (AMD EPYC, Intel Xeon).", "r²SCAN+rVV10 elastic constants in VASP, 6 runs (99 atoms): 1,446 to 3,716 s each on 16 vCPUs (AMD EPYC, Intel Xeon).", "HSE06 levels in VASP, 4 runs (99 atoms): 295 to 410 s each on 16 vCPUs (AMD EPYC, Intel Xeon).", "r²SCAN optical spectrum in VASP, 4 runs (99 atoms): 1,001 to 2,058 s each on 16 vCPUs (AMD EPYC, Intel Xeon)."]}